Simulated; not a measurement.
{"formula": "C12H12B2F4N4O", "space_group": "P2_1", "property": "band gap", "method": {"name": "HSE06, without phonons or spin–orbit coupling, but for the values that name the coupling", "program": "dft", "known_error": ""}, "notes": ["HSE06's band edges were sought on its k-mesh, at points where the ground state's bands lie at or near their edges, and where its own levels pointed to a narrower gap. So a place that symmetry doesn't fix is usually taken from those bands, and is only rough.", "Coordinates of k are in the reciprocal axes of the conventional cell."], "values": {"band_gap_eV": 2.87, "gap_type": "indirect", "valence_top_at": "near k = (0, 0.46, 0)", "conduction_bottom_at": "zone-boundary point k = (0.5, 0, 0)", "least_direct_gap_eV": 3.07, "least_direct_gap_at": "near k = (0, 0.4, 0)", "band_gap_with_spin_orbit_eV": 2.87}, "structure": {"cell": {"a": 10.069, "b": 4.716, "c": 14.753, "beta": 110.46}, "sites": [["C", "2a", 0.005, 0, 0.2714], ["C", "2a", 0.0349, 0.252, 0.1225], ["C", "2a", 0.0509, 0.6751, 0.4209], ["C", "2a", 0.0793, 0.0696, 0.21], ["C", "2a", 0.0861, 0.8091, 0.3409], ["C", "2a", 0.2116, 0.7695, 0.3209], ["C", "2a", 0.2715, 0.2914, 0.9317], ["C", "2a", 0.2792, 0.1476, 0.8507], ["C", "2a", 0.3322, 0.6156, 0.3703], ["C", "2a", 0.3711, 0.5076, 0.9526], ["C", "2a", 0.3854, 0.2767, 0.8248], ["C", "2a", 0.4314, 0.1878, 0.7485], ["H", "2a", 0.0634, 0.1766, 0.5949], ["H", "2a", 0.0753, 0.8151, 0.896], ["H", "2a", 0.0445, 0.1372, 0.0606], ["H", "2a", 0.0991, 0.5771, 0.7356], ["H", "2a", 0.0882, 0.4561, 0.4328], ["H", "2a", 0.101, 0.4418, 0.1328], ["H", "2a", 0.1012, 0.7894, 0.4888], ["H", "2a", 0.202, 0.2477, 0.9714], ["H", "2a", 0.2168, 0.9699, 0.8133], ["H", "2a", 0.3404, 0.4922, 0.434], ["H", "2a", 0.3943, 0.67, 0.0071], ["H", "2a", 0.4838, 0.1317, 0.1143], ["B", "2a", 0.3177, 0.9284, 0.1942], ["B", "2a", 0.4098, 0.9589, 0.6061], ["O", "2a", 0.3492, 0.0162, 0.6839], ["N", "2a", 0.2051, 0.9312, 0.2407], ["N", "2a", 0.4396, 0.4961, 0.8885], ["N", "2a", 0.445, 0.6122, 0.3452], ["N", "2a", 0.4472, 0.754, 0.2635], ["F", "2a", 0.2697, 0.8007, 0.1032], ["F", "2a", 0.329, 0.0881, 0.5211], ["F", "2a", 0.3633, 0.2037, 0.1838], ["F", "2a", 0.4249, 0.6744, 0.5937]], "relaxed_in": "r²SCAN+rVV10", "starting_structure": "a measured one from the Crystallography Open Database"}, "ground_state": {"method": "r²SCAN+rVV10", "program": "dft", "energy_above_hull_meV_per_atom": 214, "band_gap_eV": 2.24, "magnetic_order": "none"}, "notes_on_the_results": {"notes": ["Spin–orbit coupling doesn't change the gap in r²SCAN on this structure, and so is taken not to change HSE06's.", "The remaining notes are on the crystal's structure and ground state.", "Its volume ends 7% smaller than in the measured structure from which it began. The calculation leaves out thermal and zero-point expansion."]}, "run_times": {"this_property": ["HSE06 single point with band energies (70 atoms, 18 k-points, bands at 9 k-points): 1.7 min on 32 vCPUs (Intel Xeon).", "r²SCAN single point, 2 runs (70 atoms): 18 s (18 k-points) and 54 s (60 k-points) on 16 vCPUs (Intel Xeon).", "r²SCAN single point with band energies, 3 runs (70 atoms, 18 k-points): from 33 s (bands at 10 k-points) to 85 s (bands at 56 k-points) on 16 vCPUs (Intel Xeon), summing to 2.5 min.", "r²SCAN+SOC single point with band energies (70 atoms, 18 k-points, with a search for the band edges over many further k-points): 7.8 min on 16 vCPUs (Intel Xeon).", "Together these used 4.0 vCPU-hours.", "Of these, the runs added for a study of the band edges with spin–orbit coupling (methods run: r²SCAN, r²SCAN+SOC) used 3.1 vCPU-hours.", "A calculation may also rest on runs that weren't added for it."]}}